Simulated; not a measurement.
{"formula": "Mg14ZrMn", "space_group": "Amm2", "property": "altermagnetism and spin splitting", "method": {"name": "r²SCAN", "program": "dft", "known_error": "Its classing of a given order agreed with a second analysis for all 137 antiferromagnets in our tests, so it is as sure as the calculated order and structure."}, "notes": ["The remaining notes are on the crystal's structure and ground state.", "r²SCAN can give a metal moments that are too large, or that the real one lacks, and can choose the wrong order."], "values": {"is_altermagnet": false, "largest_spin_moment_within_a_sphere_μB": 4.27}, "structure": {"cell": {"a": 10.135, "b": 6.259, "c": 11.102}, "sites": [["Mg", "2a", 0, 0, 0.0006], ["Mg", "2a", 0, 0, 0.5], ["Mg", "4c", 0.2481, 0, 0.6642], ["Mg", "4c", 0.2606, 0, 0.1605], ["Mg", "4d", 0, 0.2476, 0.2503], ["Mg", "4e", 0.5, 0.2457, 0.7544], ["Mg", "8f", 0.2541, 0.2506, 0.9164], ["Zr", "2b", 0.5, 0, 0.5046], ["Mn", "2b", 0.5, 0, 0.9949]], "relaxed_in": "r²SCAN", "starting_structure": "a calculated one from the Alexandria database"}, "ground_state": {"method": "r²SCAN", "program": "dft", "energy_above_hull_meV_per_atom": 52, "magnetic_order": "antiferromagnetic"}, "notes_on_the_results": {"notes": ["In the calculated order, spins are parallel out to 6.26 Å, and opposed in all of the Mn–Mn pairs at 6.37 Å. The real crystal's pattern can be another.", "It isn't an altermagnet, since a translation takes one spin's atoms to the other's, which makes the two spins' bands the same at every k-point. None of the orders that were searched is one."]}}